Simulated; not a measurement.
{"formula": "ZrTaSe4", "space_group": "P2/m", "property": "optical response and colour of a metal", "method": {"name": "r²SCAN+rVV10", "program": "dft", "known_error": "In our tests on 21 metals, its reflectance near 633 nm missed the measured one by 4 percentage points in the median, but by 19 to 28 in copper, TiN and AuAl₂, and in an earlier test by 38 in VN."}, "notes": ["The spectrum is that of independent particles, without local fields or spin–orbit coupling. The free electrons' damping isn't calculated, but taken as 0.1 eV. The transitions between bands are smeared by 0.1 eV, and their lifetimes, which would smooth peaks and dips, are left out.", "A reflectance is a flat surface's at normal incidence, and the colour is that of its mirror reflection in daylight. They and ε are means over polarisations. The film is free-standing and has that mean ε, and the sunlight is AM1.5G. The sphere is far smaller than the wavelength, and a value for a range is a mean over photon energy. The dip is the lowest clear local minimum from 390 to 750 nm, and its place is only rough.", "Local fields would change ε most for light polarised perpendicular to its layers.", "The lowest plasmon is taken as the first energy at which ε₁ rises through zero with an ε₂ under 2, or under 5 if that zero is sharp. The strongest peak of energy loss can lie far higher. Over 8 eV ε₁ often grazes zero, so the plasmon can be many eV wide, and another zero could have counted. Its energy hasn't been tested against measurement."], "values": {"unscreened_plasma_energy_of_free_electrons_eV": 3.4, "least_unscreened_plasma_energy_over_polarisations_eV": 1.12, "polarisation_of_plasmon_and_onset": "in the direction in which the crystal conducts best", "lowest_plasmon_eV": 19.86, "interband_onset_eV": null, "reflectance_percent": {"450 nm": 26, "550 nm": 38, "633 nm": 43, "650 nm": 42}, "permittivity_at_633_nm": {"ε1": 2.0, "ε2": 11}, "dip_in_reflectance": {"wavelength_nm": 400, "reflectance_percent": 20}, "interband_ε2": {"0.5 eV": 3.4, "0.75 eV": 2.7, "1 eV": 4.3, "1.25 eV": 8.4, "1.5 eV": 11, "2 eV": 10, "3 eV": 3.7, "5 eV": 9.9}, "colour_CIELAB": {"L*": 68, "a*": -1, "b*": 16, "C*": 16}, "sunlight_absorbed_by_an_opaque_piece_percent": 61, "daylight_through_a_10_nm_film_percent": 48, "width_of_hyperbolic_range_eV": 0.5, "absorption_of_a_small_sphere_in_water_um2_per_um3": {"400 to 700 nm": 20, "700 to 1350 nm": 6.6}, "mean_interband_ε2_from_800_to_2500_nm": 6.0}, "structure": {"cell": {"a": 6.3, "b": 3.617, "c": 6.228, "beta": 90.15}, "sites": [["Zr", "1a", 0, 0, 0], ["Ta", "1e", 0.5, 0.5, 0], ["Se", "2m", 0.3425, 0, 0.2562], ["Se", "2n", 0.1768, 0.5, 0.7394]], "relaxed_in": "r²SCAN+rVV10", "starting_structure": "a calculated one, made by putting other elements into a structure from the Materials Project or the Crystallography Open Database and relaxing it with the learned potential PET-OMat"}, "ground_state": {"method": "r²SCAN+rVV10", "program": "dft", "energy_above_hull_meV_per_atom": 38, "magnetic_order": "none"}, "notes_on_the_results": {"notes": ["The free electrons' plasma energy is 3.40 eV (4.3 along b, 3.9 along a and 1.1 along c). The plasmon is given for light polarised in the direction in which the crystal conducts best. That polarisation's ε₁ first rises through zero at 0.98 eV, but with an ε₂ of 6.6 that is too damped to count as a plasmon. The lowest zero that is sharp, or has little loss, is the plasmon at 19.86 eV.", "Up to 8 eV, the mean ε₂ of the transitions between bands has local peaks of 12 at 1.8 eV and 11 at 6.0 eV. For light polarised in the direction in which the crystal conducts best, the ε₂ of the transitions between bands is already over 1 at 0.3 eV, the lowest energy that is looked at, so no onset is given. A clear window, in which it stays under 1 just above the plasmon, is looked for only where the plasmon lies under 5 eV.", "At 633 nm, by axis, ε is −2.2 + 16i along a, −0.04 + 13i along b and 8.2 + 5.1i along c. Depending on the polarisation, the reflectance runs from 28 to 53%, a contrast of 25 points.", "Between 0.5 and 5 eV, a small sphere of it in water absorbs with its most prominent peak at 2.64 eV, where its cross-section for each volume is 27 μm² per μm³ and ε is 0.06 + 5.5i for the polarisation that absorbs most. The sphere's plasmon needs ε₁ near −3.5 and a small ε₂.", "From 0.39 eV to 0.89 eV the crystal is hyperbolic: ε₁ is negative for one polarisation and positive for another, and in both larger in size than ε₂. The loss matters least at 0.64 eV, where ε is −31 + 9.1i along b and 7.8 + 1.8i along c. Its lower end is set by the positive ε₁, and just beyond it ε is 2.7 + 2.8i along c. Its upper end is set by the negative ε₁, and just beyond it ε is −4.7 + 4.9i along b."]}, "run_times": {"this_property": ["r²SCAN+rVV10 single point with independent-particle optics (6 atoms, 400 k-points, 200-point k-mesh for the optics, 97 bands, k·p interpolation between the k-points): 72 s on 4 vCPUs (AMD EPYC)."]}}